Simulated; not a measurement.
{"subject": "Segregation of Ta in place of W to the (114)[1-10] symmetric tilt boundary of WSi2 (C11b)", "series": ["Guests in place of W at the (114)[1-10] symmetric tilt boundary of WSi2 (C11b), in which the guest changes", "Ta in place of W at the grain boundaries of WSi2 (C11b), in which the boundary changes"], "method": "Plane-wave PAW r²SCAN, at a cutoff of 330 eV, with no spin–orbit coupling, zero-point energy or entropy. The periodic cell has 144 sites and one guest for every 0.82 nm² of the boundary, 9.1 Å from its images. Its size is fixed, and its second boundary, whose atoms are held, is 12.0 Å away. The learned potential PET-MAD proposed forms at the boundary from 37 starts. r²SCAN relaxed 5 of those forms, mostly the likeliest to be lowest. The perfect crystal, in a cell of 81 sites, was searched likewise. Throughout, the perfect crystal included, the guest replaces one W atom. It may prefer another sort of site, which isn't compared here. A guest beside a vacancy wasn't tried, and a large one may lie lower there. Relaxations ran to 0.015 eV/Å, looser than the program's default, on 4 k-points with a Gaussian smearing of 0.25 eV. Each energy is a single point on 29 k-points, at a smearing of 0.15 eV, with a search for lower electronic states, extrapolated to no smearing. In those the program solves a few k-points and interpolates to the rest, which isn't its default, and the search's trials take a coarser mesh. The other cells' meshes are about as dense. The other methods are such single points on r²SCAN's lowest structures, scaled to their own volume of WSi2: PBEsol (330 eV, lengths × 0.9988) and RPBE (330 eV, lengths × 1.011). Neighbours are an element's atoms up to 1.25 times as far as its nearest. A segregation energy is a form's energy less that of the guest's lowest form in the perfect crystal, so a negative one means that the boundary binds it. The perfect crystal's lowest form was also relaxed in r²SCAN in a cell of 432 sites. That changes its lowest energy by -0.05 eV in r²SCAN, -0.04 eV in PBEsol and -0.04 eV in RPBE, and the segregation energies count from there. Whether the guest would dissolve or precipitate isn't tested.", "known_errors": "In our tests on 6 cases in conducting compounds, twice the area moved the lowest segregation energy by 0.03 eV on average (3% of the mean size, and at most 0.05 eV), and the change in the work of separation by 0.02 eV on average (2% of the mean size, and at most 0.03 eV). Harder searches on other potentials found a form over 0.05 eV lower, in the bulk or at the boundary, in 1 of 20 random cases, and on the faces in 1 of 20. The wider cells were of NiAl, RuAl and TiN, the searches were in those, ZrN and TaN, and neither had a silicide or an antisite. In MoSi2 and WSi2 a defect's energy can converge slowly with the cell's size. So a weak binding's sign may differ at a lower coverage. ", "lab_check": "Too few measurements could be compared to pass or fail our segregation energies in conducting compounds. Against the only one, a loosely measured free energy in NiAl, r²SCAN bound the guest too strongly, by 438% of the measured size.", "clean_boundary": {"method": "r²SCAN", "crystal": "C11b", "disorientation_deg": 81.48, "energy_J_m2": 2.038, "excess_volume_A": 0.17, "work_of_separation_J_m2": 3.56, "roomiest_hole_radius_A": 2.04, "roomiest_hole_radius_in_the_bulk_A": 1.74, "repeat_in_coincidence_cells": 1, "found_by": "A search of 1,028 trials on interatomic potentials, ranked by the learned PET-MAD, varied the grains' slide, the boundary's number of atoms and its repeat, at the crystal's composition. r²SCAN relaxed the lowest candidates, and this is the lowest of those that ended soundly, or the simplest that ties with it. Another form lies within 3% of its energy."}, "in_the_perfect_crystal": [{"form": "in place of W", "r²SCAN": {"site_without_the_guest": {"neighbours": "10 Si at a mean 2.61 Å and 4 W at a mean 3.21 Å", "Voronoi_volume_A3": 13.4}, "guest_to_neighbours_A": {"Si": [2.61, 2.61, 2.62, 2.62, 2.62, 2.62, 2.62, 2.62, 2.62, 2.62], "W": [3.22, 3.22, 3.22, 3.22]}, "guest_Voronoi_volume_A3": 13.5, "largest_move_of_the_host_A": 0.01, "guest_Bader_charge_e": 0.81}}], "at_the_boundary": [{"form": "in place of W, 0.6 Å from the plane", "such_places_per_nm2": 3.68, "r²SCAN": {"site_without_the_guest": {"neighbours": "10 Si at a mean 2.64 Å and 4 W at a mean 3.33 Å", "Voronoi_volume_A3": 14.2}, "guest_to_neighbours_A": {"Si": [2.57, 2.59, 2.62, 2.63, 2.7, 2.71, 2.72, 2.72, 2.75, 2.9], "W": [3.0, 3.01, 3.47, 3.61]}, "guest_Voronoi_volume_A3": 14.7, "largest_move_of_the_host_A": 0.09, "guest_Bader_charge_e": 1.0, "segregation_energy_eV": -0.38}}, {"form": "in place of W, 2.1 Å from the plane (the roomiest site)", "such_places_per_nm2": 3.68, "r²SCAN": {"site_without_the_guest": {"neighbours": "9 Si at a mean 2.61 Å and 5 W at a mean 3.23 Å", "Voronoi_volume_A3": 14.2}, "guest_to_neighbours_A": {"Si": [2.56, 2.59, 2.6, 2.62, 2.65, 2.65, 2.66, 2.68, 2.68], "W": [3.02, 3.19, 3.21, 3.28, 3.41]}, "guest_Voronoi_volume_A3": 14.5, "largest_move_of_the_host_A": 0.09, "guest_Bader_charge_e": 0.88, "segregation_energy_eV": -0.16}}, {"form": "in place of W, 2.5 Å from the plane", "such_places_per_nm2": 3.68, "r²SCAN": {"site_without_the_guest": {"neighbours": "10 Si at a mean 2.64 Å and 4 W at a mean 3.21 Å", "Voronoi_volume_A3": 13.9}, "guest_to_neighbours_A": {"Si": [2.58, 2.61, 2.61, 2.62, 2.63, 2.63, 2.64, 2.65, 2.67, 2.87], "W": [3.13, 3.21, 3.26, 3.28]}, "guest_Voronoi_volume_A3": 14.1, "largest_move_of_the_host_A": 0.03, "guest_Bader_charge_e": 0.92, "segregation_energy_eV": -0.02}}, {"form": "in place of W, 3.6 Å from the plane (the tightest site)", "such_places_per_nm2": 3.68, "r²SCAN": {"site_without_the_guest": {"neighbours": "10 Si at a mean 2.62 Å and 4 W at a mean 3.21 Å", "Voronoi_volume_A3": 13.5}, "guest_to_neighbours_A": {"Si": [2.55, 2.59, 2.62, 2.62, 2.63, 2.64, 2.64, 2.65, 2.65, 2.68], "W": [3.16, 3.21, 3.25, 3.25]}, "guest_Voronoi_volume_A3": 13.6, "largest_move_of_the_host_A": 0.1, "guest_Bader_charge_e": 0.85, "segregation_energy_eV": -0.01}}, {"form": "in place of W, 1.1 Å from the plane", "such_places_per_nm2": 3.68, "r²SCAN": {"site_without_the_guest": {"neighbours": "8 Si at a mean 2.55 Å and 5 W at a mean 3.31 Å", "Voronoi_volume_A3": 14.1}, "guest_to_neighbours_A": {"Si": [2.48, 2.52, 2.54, 2.62, 2.63, 2.66, 2.66, 2.66], "W": [3.03, 3.2, 3.21, 3.31, 3.64]}, "guest_Voronoi_volume_A3": 14.7, "largest_move_of_the_host_A": 0.09, "guest_Bader_charge_e": 0.87, "segregation_energy_eV": 0.05}}], "lowest_form": {"segregation_energy_eV": {"r²SCAN": -0.38, "PBEsol": -0.32, "RPBE": -0.31}, "agreement": "The methods agree on the sign. In r²SCAN, PBEsol and RPBE the boundary binds the guest. They span 0.07 eV, or 18% of the largest."}, "cohesion": {"method": "The cell is parted at the weakest cut that was found for the clean boundary (others may be as weak) by 13 Å of vacuum, with a dipole correction, and relaxed. The change in the work of separation is the guest's energy on the faces less that in its lowest form at the boundary (Rice and Wang's measure), so a positive one strengthens it and a negative one embrittles it. This is ideal brittle parting, with no plasticity, and it matters only as far as the guest gathers there. r²SCAN relaxed 2 of the potential's forms on the faces.", "lab_check": "Too few measurements could be compared to pass or fail our changes to cohesion in conducting compounds. r²SCAN had the right sign for 0 of 2 guests that mechanical tests find to strengthen NiAl's boundaries, or for 2 of 2 with the guest left where the cut finds it. No other compound was checked.", "with_the_guest_in_its_lowest_form_on_or_just_under_either_face": {"form": "in place of W, 0.9 Å beneath the outermost plane of a face that ends in Si, though open to the vacuum", "r²SCAN": {"site_without_the_guest": {"neighbours": "7 Si at a mean 2.56 Å and 2 W at a mean 3.09 Å"}, "guest_to_neighbours_A": {"Si": [2.55, 2.56, 2.56, 2.56, 2.67, 2.72, 2.73], "W": [3.11, 3.12]}, "largest_move_of_the_host_A": 0.1, "guest_Bader_charge_e": 1.07, "change_in_work_function_eV": -0.03, "segregation_energy_eV": -0.45}, "change_in_work_of_separation_eV_per_guest": {"r²SCAN": -0.07, "PBEsol": -0.04, "RPBE": -0.06}, "at_this_coverage": {"r²SCAN": {"J_m2": -0.01, "percent_of_the_clean_work": -0.4}}, "agreement": "In r²SCAN and RPBE it lowers the work of separation of the boundary. In PBEsol the value is within 0.05 eV of zero. They span 0.03 eV, or 43% of the largest."}, "with_the_guest_left_where_that_cut_finds_it": "the same form"}, "structure": {"about": "The lowest form at the boundary, relaxed in r²SCAN, in Å, from the guest outwards. The boundary is normal to z.", "cell": [[6.813, -5.988, 0.0], [6.813, 5.988, 0.0], [0.0, 0.0, 24.01]], "atoms": "Ta 0.00 0.00 0.00; Si 2.12 0.87 1.16; Si -0.42 -2.49 0.58; Si -2.27 0.59 -1.17; Si -0.82 2.47 -0.35; Si -0.29 -0.82 2.55; Si -0.23 1.75 2.05; Si 0.41 1.61 -2.15; Si 0.42 -1.02 -2.48; Si 2.39 0.66 -1.19; Si -2.50 0.85 1.18; W -1.77 -1.81 -1.61; W 1.93 -1.67 1.60; W -2.59 -1.67 1.59; W 2.71 -1.78 -1.57; Si 1.48 -3.47 -0.30; Si -1.85 -0.14 -3.57; Si 1.88 3.57 0.54; Si 1.99 0.02 3.57; W -1.91 2.43 -3.03; Si -2.55 0.02 3.58; Si 2.68 -0.13 -3.57; W 2.01 2.60 3.03; W 0.46 4.18 -1.59; Si -2.67 3.59 0.54; W 4.51 0.10 0.05; W -0.26 -3.39 3.06; Si 3.81 2.53 -0.29; W -0.33 4.31 1.58; W 0.40 0.72 -4.53; W -0.28 0.89 4.53; W -4.65 0.10 0.08; W 0.36 -3.55 -3.06; W 2.65 2.45 -3.06; W -2.53 2.61 3.03; Si -4.12 -1.03 -2.40; Si -4.18 1.63 -2.12; Si 4.26 -0.82 2.54; Si 4.33 1.76 2.07; Si 2.00 -2.54 4.03; Si -1.88 -2.67 -4.03; Si 0.39 3.31 -4.02; Si -0.19 -5.13 1.18; Si -0.26 3.45 4.01; Si -0.28 -1.68 5.04; Si 0.40 -1.83 -5.01; Si -2.54 -2.53 4.02; Si -4.77 1.76 2.07; Si 0.06 -5.36 -1.20; Si 2.66 -2.67 -4.02; Si -4.83 -0.83 2.54; Si 4.92 1.62 -2.13; Si 4.95 -1.03 -2.42; Si -1.87 1.58 -5.48; Si 1.99 1.74 5.51; W -4.14 0.72 -4.51; W 4.26 0.89 4.53; Si 2.67 1.59 -5.49; Si -2.55 1.74 5.51; W -1.87 -0.99 -6.02; W 1.99 -0.84 6.00; W -2.55 -0.84 6.00; W 2.67 -0.99 -6.01; W -4.82 0.88 4.54; W 4.94 0.71 -4.51; Si -4.14 -1.83 -5.00; Si -1.88 4.15 -5.00; Si 4.27 -1.68 5.03; Si 0.40 2.42 -6.50; Si -0.28 -4.25 5.52; Si 0.40 -0.15 -6.98; Si -0.28 0.01 7.01; Si -0.28 2.58 6.53; Si 0.40 -4.41 -5.48; Si -4.82 -1.68 5.03; Si -6.40 -0.15 -3.56; Si 6.54 0.01 3.57; Si 1.99 -3.41 6.53; Si -1.87 -3.57 -6.50; Si -2.55 -3.41 6.53; W 0.40 5.00 -6.01; Si 2.67 -3.56 -6.50; W -0.28 5.15 6.00; W -0.28 -2.55 7.50; W 0.40 -2.72 -7.48; Si -4.14 -0.15 -6.98; Si 4.27 0.00 7.01; Si -1.88 0.71 -7.99; Si 2.00 0.85 7.99; W -1.87 3.27 -7.48; Si -2.54 0.85 7.99; Si 2.67 0.70 -7.99; W 1.99 3.44 7.50; Si -4.82 0.00 7.01; Si 4.94 -0.15 -6.98; W 2.68 3.27 -7.48; W -2.55 3.44 7.50; Si 1.97 -1.68 8.45; Si -1.87 -1.85 -8.44; Si -2.57 -1.68 8.45; Si 2.67 -1.85 -8.44; W 0.39 1.55 -8.97; W -0.25 1.73 8.96; Si 0.40 4.14 -8.44; Si -0.30 4.30 8.45; Si -0.27 -5.14 7.99; Si 0.41 -1.01 -9.47; Si 0.39 -5.28 -7.99; Si -0.31 -0.80 9.59; W -4.15 1.55 -8.97; W 4.30 1.73 8.97; W -4.79 1.73 8.97; W 4.93 1.55 -8.97; Si -4.13 -1.01 -9.46; Si 2.01 2.54 9.88; Si -1.92 2.39 -9.94; Si -0.27 -3.45 9.88; Si -2.54 2.54 9.88; Si 4.23 -0.80 9.59; Si 2.63 2.40 -9.95; Si 0.35 -3.59 -9.95; W -1.82 -0.16 -10.43; W 1.91 -0.02 10.41; Si 4.95 -1.01 -9.46; W -2.63 -0.02 10.41; Si -4.85 -0.80 9.59; W 2.73 -0.16 -10.43; Si -2.21 -2.43 10.82; Si 0.33 3.30 -10.83; Si -1.94 -2.69 -10.83; Si 2.34 -2.43 10.82; Si 0.07 3.55 10.82; Si 2.60 -2.69 -10.83; Si 0.52 0.59 -11.45; Si -1.36 1.65 11.68; W 0.20 -1.92 -11.95; Si -4.02 0.59 -11.45; W -6.36 -0.16 -10.43; Si 3.18 1.65 11.68; W 6.45 -0.02 10.41; Si 0.91 -4.34 11.68; Si 5.06 0.59 -11.45; W -2.07 4.07 -11.95; W -4.34 -1.92 -11.95"}, "run_times": ["relaxations with the learned potential PET-MAD, which propose the guest's sites, 3 runs (81 to 144 atoms): 67 to 151 s each on 16 vCPUs (AMD EPYC, Intel Xeon).", "r²SCAN relaxation, 14 runs (81 to 144 atoms): 41 to 357 s each on 8 vCPUs (AMD EPYC, AMD EPYC 9755, Intel Xeon).", "r²SCAN single point, with a search for lower electronic states, in the DFT code, 4 runs (81 atoms): 193 to 264 s each on 8 vCPUs (AMD EPYC).", "PBEsol stresses of the perfect crystal, for its lattice, in the DFT code (3 atoms): 22 s on 16 vCPUs (AMD EPYC).", "PBEsol single point, with a search for lower electronic states, in the DFT code, 4 runs (81 atoms): 85 to 115 s each on 8 vCPUs (AMD EPYC).", "RPBE stresses of the perfect crystal, for its lattice, in the DFT code (3 atoms): 25 s on 16 vCPUs (AMD EPYC).", "RPBE single point, with a search for lower electronic states, in the DFT code, 4 runs (81 atoms): 89 to 165 s each on 8 vCPUs (AMD EPYC).", "r²SCAN single point, with a search for lower electronic states, in the DFT code, 2 runs (144 atoms): 22 to 30 s each on one H200.", "r²SCAN single point, with a search for lower electronic states, in the DFT code, 5 runs (144 atoms): 257 to 502 s each on 16 vCPUs (AMD EPYC, AMD EPYC 9755, Intel Xeon).", "PBEsol single point, with a search for lower electronic states, in the DFT code, 2 runs (144 atoms): 167 to 269 s each on 16 vCPUs (AMD EPYC, Intel Xeon).", "PBEsol single point, with a search for lower electronic states, in the DFT code, 4 runs (144 to 432 atoms): 15 to 29 s each on one H100.", "RPBE single point, with a search for lower electronic states, in the DFT code, 2 runs (144 atoms): 220 to 241 s each on 16 vCPUs (AMD EPYC, Intel Xeon).", "RPBE single point, with a search for lower electronic states, in the DFT code, 2 runs (144 atoms): 16 to 23 s each on one H200.", "r²SCAN single point, with a search for lower electronic states, in the DFT code, 4 runs (144 to 432 atoms): 32 to 53 s each on one H100.", "r²SCAN relaxation (432 atoms): 13 s on one H100.", "RPBE single point, with a search for lower electronic states, in the DFT code, 2 runs (432 atoms): 31 to 39 s each on one H100."]}